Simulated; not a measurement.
{"formula": "SrPtS3", "space_group": "Pnma", "property": "effective masses", "method": {"name": "r²SCAN without spin–orbit coupling or phonons, as the bare bands' conductivity masses, averaged over each edge's carriers at 300 K", "program": "The DFT code and BoltzTraP2 26.3.1", "known_error": "In our tests against HSE06 with spin–orbit coupling, r²SCAN's mean masses were 8% off for the electrons of 12 semiconductors and 13% off for the holes of nine, which were mostly too light."}, "notes": ["A carrier's mass is the harmonic mean over directions.", "The distance to the next band is the least at one k-point, among the states within 0.1 eV of the edge.", "Spin–orbit coupling on its heavy atoms can change the masses markedly.", "Coordinates of k are in the reciprocal axes of the conventional cell."], "structure": {"cell": {"a": 7.914, "b": 3.758, "c": 13.921}, "sites": [["Sr", "4c", 0.0879, 0.25, 0.1757], ["Pt", "4c", 0.3329, 0.25, 0.9477], ["S", "4c", 0.2003, 0.25, 0.793], ["S", "4c", 0.3399, 0.25, 0.4969], ["S", "4c", 0.4893, 0.25, 0.0949]], "relaxed_in": "r²SCAN", "starting_structure": "a calculated one from the Open Quantum Materials Database"}, "values": {"electron_mass_mₑ": 0.99, "electron_masses_by_direction_mₑ": {"along b": 0.38, "along c": 4.1, "along a": 5.7}, "electron_density_of_states_mass_mₑ": 5.7, "effective_density_of_conduction_states_at_300_K_per_cm3": 3.4e+20, "conduction_bottom_at": "near k = (0.3, 0.29, 0.24)", "distance_to_the_next_conduction_band_eV": 0.0, "hole_mass_mₑ": 1.1, "hole_masses_by_direction_mₑ": {"along b": 0.74, "along a": 1.1, "along c": 2.4}, "hole_density_of_states_mass_mₑ": 1.7, "effective_density_of_valence_states_at_300_K_per_cm3": 5.5e+19, "valence_top_at": "near k = (0, 0.04, 0)", "distance_to_the_next_valence_band_eV": 0.0}, "ground_state": {"method": "r²SCAN", "program": "dft", "energy_above_hull_meV_per_atom": 47, "magnetic_order": "none"}, "notes_on_the_results": {"notes": ["The remaining notes are on the crystal's structure and ground state.", "At its size, the gap in r²SCAN is typically 20 to 40% too narrow, by our tests, and can be under half the real one."]}, "run_times": {"this_property": ["r²SCAN single point with band energies, 6 runs (20 atoms, 60 k-points): from 13 s (bands at 38 k-points) to 29 s (bands at 320 k-points) on 16 vCPUs (AMD EPYC), summing to 2.3 min.", "r²SCAN single point with band energies (20 atoms, 60 k-points, bands at 2 k-points): 17 s on 4 vCPUs (AMD EPYC).", "BoltzTraP2, band interpolation and Boltzmann transport (20 atoms, 10 bands, 714 irreducible k-points): 12 s on 4 vCPUs (Intel Xeon).", "Together these used 39 vCPU-minutes."]}}